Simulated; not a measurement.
{"formula": "Pd5Pt2", "space_group": "C2/m", "property": "plasma frequency and Fermi velocity", "method": {"name": "r²SCAN", "program": "The DFT code and BoltzTraP2 26.3.1", "known_error": "In our tests on 28 metals, its plasma frequencies missed the measured ones by 13% in the median and were mostly too high, most of all in the magnets Fe and FeSn, at 1.7 and 2.6 times the measured."}, "notes": ["The sums over the Fermi surface are at 300 K, without spin–orbit coupling. The plasma frequency is Drude's, unscreened. All electrons are taken to have one mean free path λ, which isn't calculated. Correlations that make electrons heavier are left out.", "These are the figures of the magnetic order that is given, and can change much with that order.", "The remaining notes are on the crystal's structure and ground state.", "The magnetic orders were compared without spin–orbit coupling, which is strong on Pt, and can change which is lowest."], "caution": "Some of these results are doubtful; see the notes after them.", "values": {"plasma_frequency_eV": 5.75, "rms_fermi_velocity_1e5_m_per_s": 3.65, "resistivity_times_mean_free_path_1e-16_ohm_m2": 6.92, "lowest_plasma_frequency_eV": 5.49, "highest_plasma_frequency_eV": 5.95, "resistivity_times_mean_free_path_along_best_axis_1e-16_ohm_m2": 6.66, "resistivity_times_mean_free_path_along_worst_axis_1e-16_ohm_m2": 7.48, "spin_polarisation_of_current_percent": 1}, "structure": {"cell": {"a": 8.772, "b": 3.915, "c": 6.194, "beta": 98.08}, "sites": [["Pd", "2a", 0, 0, 0], ["Pd", "4i", 0.144, 0, 0.4278], ["Pd", "4i", 0.4295, 0, 0.2861], ["Pt", "4i", 0.2847, 0, 0.858]], "relaxed_in": "r²SCAN", "starting_structure": "a calculated one from the Alexandria database"}, "ground_state": {"method": "r²SCAN", "program": "dft", "energy_above_hull_meV_per_atom": 8, "magnetic_order": "ferromagnetic"}, "notes_on_the_results": {"notes": ["The plasma frequency is 5.95 eV along b, 5.81 at 15° from the normal to the ab plane and 5.49 at 15° from a, with a root mean square of 5.75.", "The resistivity times λ is 6.66 × 10⁻¹⁶ Ω m² along b, 6.68 at 6° from the normal to the ab plane and 7.48 at 6° from a, with a harmonic mean of 6.92.", "The mean plasma frequency is 4.08 eV for the majority spin and 4.06 eV for the minority spin, which add in squares. In these sums the two spins have 0.44 and 1.00 states per eV and atom, with root-mean-square velocities of 4.69 and 3.08 × 10⁵ m/s. With one relaxation time, the current's spin polarisation is 1%, in favour of the majority spin.", "These figures aren't quite converged: between the two densest k-meshes that were used, the lowest, the middle and the highest plasma frequency differ by 0.21, 0.20 and 0.18 eV, and their root mean square by 3%.", "A check of the slopes at some points suggests that the interpolation makes the plasma frequency about 6% too low.", "The remaining notes are on the crystal's structure and ground state.", "DFT often gives a metal weak moments that the real one lacks, so this one's may not be real.", "Spin–orbit coupling takes the ground state's largest spin moment from 0.48 to 0.19 μB."]}, "run_times": {"this_property": ["r²SCAN single point with band energies, 39 runs (7 atoms, 864 k-points, spin-polarised): from 23 s (bands at 320 k-points) to 44 s (bands at 512 k-points) on 16 vCPUs (AMD EPYC), summing to 21 min.", "BoltzTraP2, band interpolation and Boltzmann transport, 3 runs (7 atoms): from 32 s (19 bands, 216 irreducible k-points) to 56 s (18 bands, 1,403 irreducible k-points) on 4 vCPUs, summing to 2.1 min.", "BoltzTraP2, band interpolation and Boltzmann transport, 2 runs (7 atoms, 19 bands): 64 s (4,095 irreducible k-points) and 6.1 min (11,165 irreducible k-points) on 32 vCPUs (AMD EPYC).", "Together these used 9.4 vCPU-hours."]}}